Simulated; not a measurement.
{"formula": "Ca3Hf2ZrN6", "space_group": "C2/m", "property": "electronic permittivity and Born charges", "method": {"name": "HSE06 perturbation theory, with the ions held, on the structure from r²SCAN", "program": "dft", "known_error": "In our tests of HSE06 on 19 crystals without moments, the electronic permittivity was typically 2% from the measured one, and at worst 35% too low."}, "notes": ["The indices and the reflectance, at normal incidence, hold well below the gap and above the vibrations, and the polarisability is by Clausius and Mossotti's relation. A single permittivity is a mean over directions, and the single index and the reflectance follow from the mean electronic permittivity. The principal indices are listed lowest first, and the birefringence is their spread.", "Tensors have x along a and y in the plane of a and b, and a Born tensor is that of the atom at its site's listed position, with a row for each direction of the field. An element's sites are numbered in the structure's order.", "The structure's stability wasn't tested in HSE06.", "The values leave out spin–orbit coupling."], "caution": "Some of these results are doubtful; see the notes after them.", "structure": {"cell": {"a": 5.697, "b": 9.867, "c": 5.901, "beta": 108.77}, "sites": [["Ca", "2a", 0, 0, 0], ["Ca", "4g", 0, 0.3333, 0], ["Hf", "4h", 0, 0.1667, 0.5], ["Zr", "2d", 0, 0.5, 0.5], ["N", "4i", 0.2357, 0, 0.7136], ["N", "8j", 0.2389, 0.3322, 0.7136]], "relaxed_in": "r²SCAN", "starting_structure": "a calculated one from the Alexandria database"}, "values": {"electronic_permittivity": 7.3, "refractive_index": 2.7, "principal_refractive_indices": [2.532, 2.782, 2.782], "birefringence": 0.25, "reflectance_below_the_gap": 0.211, "electronic_polarisability_Å3_per_formula_unit": 25.4, "electronic_permittivity_tensor": [[7.74, 0, -0.01], [0, 7.74, 0], [-0.01, 0, 6.41]], "born_charges_e": [{"site": "Ca1", "mean": 2.6, "tensor": [[2.23, 0, 0], [0, 2.18, 0], [-0.02, 0, 3.38]]}, {"site": "Ca2", "mean": 2.6, "tensor": [[2.2, 0, 0], [0, 2.21, 0], [0.01, 0, 3.38]]}, {"site": "Hf", "mean": 5.11, "tensor": [[6.02, 0, -0.01], [0, 6.03, 0], [0, 0, 3.27]]}, {"site": "Zr", "mean": 5.35, "tensor": [[6.28, 0, 0], [0, 6.29, 0], [0, 0, 3.47]]}, {"site": "N1", "mean": -3.89, "tensor": [[-4.17, 0, 0], [0, -4.15, 0], [0.02, 0, -3.36]]}, {"site": "N2", "mean": -3.89, "tensor": [[-4.15, 0.01, 0], [0.01, -4.17, 0], [-0.01, 0.02, -3.36]]}]}, "ground_state": {"method": "r²SCAN", "program": "dft", "energy_above_hull_meV_per_atom": 1, "magnetic_order": "none"}, "notes_on_the_results": {"notes": ["The DFT code puts the error of ε∞ from its k-points at 0.12, or 1.6% of its mean, which is within the 5% that we allow.", "Where the gap without exact exchange is narrow or closed, as it is here, HSE06's electronic permittivity can be far off.", "The remaining notes are on the crystal's structure and ground state.", "At its size, the gap in r²SCAN is typically 20 to 40% too narrow, by our tests, and can be under half the real one."]}, "run_times": {"this_property": ["HSE06 single point (12 atoms, 3×3×3 k-mesh): 9 s on 16 vCPUs (Intel Xeon).", "HSE06 DFPT permittivity and Born charges with their ground state (12 atoms, 3×3×3 k-mesh, 6×6×6 k-mesh for the field's response in a reduced basis, 18-point k-mesh for the exact exchange in that response): 13 min on 16 vCPUs (AMD EPYC).", "Together these used 3.5 vCPU-hours."]}}